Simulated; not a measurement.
{"fragment": "OH", "formula": "HO", "covered_by": "PhMe*, 2 in the cell, or 1.1 a nm²", "abbreviations": {"PhMe": "toluene, C7H8"}, "face": "Mo(110)", "about": "Part of a network of reactions for the thermal atomic layer deposition of Mo on itself. The slab was cut from the crystal at rev-vdW-DF2's lattice (a = 3.149 Å), and is 6.7 Å thick, with its lowest 50% of atoms held. In rev-vdW-DF2's tests of this slab with Cl, CO and an adatom, a finer k-mesh than the energies' moved an energy of adsorption by up to 0.03 eV (1.5%), a wider cell (where the site was the same) by 0.02 eV (0.8%), and more held layers by 0.02 eV (0.9%), where the percentages are of those energies' mean size. ", "method": "Plane-wave PAW DFT in our DFT code. rev-vdW-DF2 made the structures and vibrations, from starts that learned potentials proposed, and r²SCAN+rVV10, optB88-vdW and RPBE are single points on those structures. optB88-vdW is close kin to rev-vdW-DF2, so their agreement shows little. RPBE has no dispersion, so it binds large fragments too weakly, to the slab and to each other. A star marks what is adsorbed. Energies are electronic, with no zero-point energy unless they say so. PET-MAD ran with D3 dispersion. The slab is Mo100, with its lowest 50 atoms held, in a cell of 1.75 nm² by 25 Å, with a dipole correction. Its k-mesh is 2×2 shifted for structures and 3×3 for energies, which are extrapolated from a Gaussian smearing of 0.2 eV. Each energy had a search for lower electronic states. rev-vdW-DF2's also tested for a magnet, and the other methods have spin only where it found one. In a bond or a structure the slab's atoms are marked (s) and the layer's (l), and z is from the slab's highest atom under the layer alone. Atoms count as bonded within 1.22 times the sum of their covalent radii plus 0.1 Å, and hollows of different stacking aren't told apart. Wavenumbers are with the slab held still, so by the reduced mass the stretch of a bond to one of its atoms is too low, by up to about half where that atom is much the lighter. The layer is held still too, so the stretch of a heavy atom's bond to one of its light atoms can be several times too low. The layer's copies are spectators, and whatever the equation names is added to them. Every structure has that same count, which stay whole on the slab but are arranged anew, and its energy is taken against the layer alone, as its own search arranged it, which needn't be the lowest way. What is added can squeeze the spectators into the rest of a small cell, which can cost more than on a wide face at this coverage. Only a metal atom that is added, bare or in a complex, may bond to spectators, and not if one of its ligands is their like. Any other bond to one counts as another species, and so as another step. Whether such a layer would form, or last at a process's temperature, isn't tested here.", "the_layer_alone_in_rev-vdW-DF2": {"copies_by_their_bonds": {"C to 1 Mo (×3); C to 2 Mo (×2); C to 3 Mo": 2}}, "known_errors": ["Against 9 binding energies of H, O and small molecules on Ru, Rh and Ir, derived from measurements, the mean absolute error was 0.33 eV (29% of the mean size) in rev-vdW-DF2, 0.49 (43%) in r²SCAN+rVV10, 0.33 (29%) in optB88-vdW and 0.29 (25%) in RPBE. In rev-vdW-DF2, all of them were too strong. RPBE's error is mostly that of NH₃ and two alkanes, which it binds too weakly or not at all. In rev-vdW-DF2, 7 differences between them of over 0.2 eV (0.61 on average) were 25% off, and 100% had the right sign. So rev-vdW-DF2 missed our pass mark (0.2 eV and 25%, with differences under 50% off and 85% right in sign). Trends between faces are barely tested. No measured case had a halogen, a precursor or a large ligand, or was on Mo or a compound.", "That check is of clean faces. Among spectators only two values were checked, water's binding among O on Ru and CO's barrier to burning among O on Rh (with 0.44 of a layer, against the measured 0.5), and the mean absolute error was 0.18 eV (20% of the mean size) in rev-vdW-DF2, 0.33 (37%) in r²SCAN+rVV10, 0.18 (21%) in optB88-vdW and 0.27 (30%) in RPBE. These are too few for a pass.", "A lower arrangement may exist. A fragment that is no step's reactant has seldom had such a start.", "Of 161 random states and tops on covered faces, a search twice as long from another seed found one lower by over 0.1 eV for 29 (18%), by 1.12 eV at most, and only a higher one for 25. It found one for 1 of the 2 that had none.", "In 14 random cases with no spin in the narrower cells, VASP's r²SCAN+rVV10 gave the saddles' heights over their two ends within 0.008 eV of this program's on average (1.0% of their mean size), and 0.04 eV at worst."], "search": "The learned potential PET-MAD relaxed 73 starts, and then 32 changes to the lowest. Some were set aside, as it bonded to a spectator (3 starts); a spectator broke up (1 start). Another learned potential relaxed the lowest again. DFT relaxed 4 of the proposed structures.", "reaction": "H2O(g) → OH* + 0.5 H2(g)", "its_energy_eV": {"covered": {"rev-vdW-DF2": -1.36, "r²SCAN+rVV10": -1.5, "optB88-vdW": -1.4, "RPBE": -0.82, "range": "0.68 eV, 54% of their mean size (0.14 eV without RPBE)", "signs": "agree"}, "clean": {"rev-vdW-DF2": -1.41, "r²SCAN+rVV10": -1.56, "optB88-vdW": -1.47, "RPBE": -0.88}}, "rise_from_the_clean_face_eV": {"rev-vdW-DF2": 0.06, "r²SCAN+rVV10": 0.06, "optB88-vdW": 0.06, "RPBE": 0.06, "range": "0.00 eV, of values near zero (0.00 eV without RPBE)", "signs": "agree"}, "in_rev-vdW-DF2": {"bonded": "O to 3 Mo", "bonded_on_the_clean_face": "O to 3 Mo", "bonds_to_the_slab_Å": {"O1–Mo(s)": [2.14, 2.23, 2.24]}, "own_bonds_Å": {"O1–H2": 0.97}, "bader_charge_e": -0.65, "bader_charges_e": {"O1": -1.23, "H2": 0.57}, "work_function_eV": {"the_layer_alone": 3.99, "with_it": 3.8}, "wavenumbers_cm-1": "237 260 410 528 572 3621", "to_the_nearest_spectators_Å": ["H2–H(l) 4.28", "O1–H(l) 4.42"], "structure_Å": "O1 0.00 0.00 1.33; H2 -0.08 0.05 2.30; Mo(s) -0.29 -1.71 -0.08; Mo(s) -1.29 0.91 -0.11; Mo(s) 1.52 0.84 -0.09; H(l) -3.83 -1.94 2.82; H(l) -2.44 3.59 2.14"}, "notes": ["Some of the clean face's values are from a cell of another width."], "run_times": ["a search for a fragment's layers with the learned potential PET-MAD (175 atoms): 1,630 s on 16 vCPUs (AMD EPYC).", "anneals by molecular dynamics, and relaxations with a learned potential, and not DFT (130 atoms): 56 s on one shared H100.", "relaxations with a learned potential, and not DFT, 2 runs (130 to 132 atoms): 1 to 2 s each on one shared H100.", "rev-vdW-DF2 relaxation of a slab in our DFT code, 8 runs (130 to 132 atoms): 280 to 821 s each on 16 vCPUs (AMD EPYC, Intel Xeon).", "rev-vdW-DF2 single point on a slab in our DFT code, with a search for lower electronic states, 3 runs (130 to 132 atoms): 67 to 724 s each on 16 vCPUs (AMD EPYC).", "a search for a fragment's poses with the learned potential PET-MAD (102 atoms): 209 s on 16 vCPUs (Intel Xeon).", "a search for a fragment's poses among spectators with the learned potential PET-MAD (132 atoms): 362 s on 16 vCPUs (AMD EPYC).", "r²SCAN+rVV10 single point on a slab in our DFT code, with a search for lower electronic states, 2 runs (130 to 132 atoms): 367 to 415 s each on 16 vCPUs (AMD EPYC).", "optB88-vdW single point on a slab in our DFT code, with a search for lower electronic states, 2 runs (130 to 132 atoms): 108 to 255 s each on 16 vCPUs (AMD EPYC, Intel Xeon).", "RPBE single point on a slab in our DFT code, with a search for lower electronic states, 2 runs (130 to 132 atoms): 114 to 120 s each on 16 vCPUs (AMD EPYC, Intel Xeon).", "rev-vdW-DF2 force constants of an adsorbate by finite differences in our DFT code (132 atoms): 1,503 s on 16 vCPUs (Intel Xeon)."]}